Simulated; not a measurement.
{"formula": "PbBi6O4(PO4)4", "space_group": "P-1", "property": "refractive index and optical absorption", "method": {"name": "r²SCAN with spin–orbit coupling, by independent particles, with the shift that would give HSE06's gap without the coupling, and without excitons, local fields or phonons", "program": "dft", "known_error": "In our tests it missed 15 measured gaps of compounds of Tl, Pb or Bi by 0.4 eV on average, mostly too low, and eight refractive indices were 4% too high."}, "notes": ["Each transition is smeared by 0.1 eV, which limits how well an onset is placed.", "The remaining notes are on the crystal's structure and ground state.", "With spin–orbit coupling a gap in r²SCAN is usually too narrow, so it needn't be nearer the real one than the gap without."], "values": {"refractive_index_at_long_wavelengths": 2.1, "electronic_permittivity": 4.39, "refractive_index_at_589_nm": 2.16, "refractive_index_at_589_nm_by_polarisation": {"at 29° from b": 2.12, "at 47° from c": 2.17, "at 48° from c": 2.18}, "birefringence_at_long_wavelengths": 0.054, "birefringence_at_589_nm": 0.061, "abbe_number": 24, "onset_of_direct_absorption_at_1_per_μm_eV": 4.29, "onset_above_band_gap_eV": 0.13, "onset_of_direct_absorption_at_10_per_μm_eV": 4.6, "direct_absorption_at_589_nm_per_μm": 0, "efficiency_of_an_ideal_solar_cell_0.5_μm_thick_by_direct_absorption_percent": 0.0}, "structure": {"cell": {"a": 6.999, "b": 7.636, "c": 9.217, "alpha": 107.31, "beta": 93.13, "gamma": 112}, "sites": [["Pb", "1a", 0, 0, 0], ["Bi", "2i", 0.1952, 0.6944, 0.6726], ["Bi", "2i", 0.3307, 0.124, 0.5088], ["Bi", "2i", 0.4378, 0.7904, 0.085], ["P", "2i", 0.0473, 0.2691, 0.7566], ["P", "2i", 0.3478, 0.4016, 0.259], ["O", "2i", 0.0458, 0.7874, 0.4157], ["O", "2i", 0.1258, 0.827, 0.1593], ["O", "2i", 0.1319, 0.2673, 0.2812], ["O", "2i", 0.1484, 0.5002, 0.8328], ["O", "2i", 0.2113, 0.178, 0.7589], ["O", "2i", 0.3266, 0.9043, 0.9], ["O", "2i", 0.3564, 0.332, 0.0857], ["O", "2i", 0.3778, 0.6232, 0.3164], ["O", "2i", 0.4437, 0.9697, 0.6339], ["O", "2i", 0.4805, 0.6219, 0.6455]], "relaxed_in": "r²SCAN", "starting_structure": "a measured one from the Crystallography Open Database"}, "ground_state": {"method": "r²SCAN", "program": "dft", "energy_above_hull_meV_per_atom": 0, "magnetic_order": "none"}, "notes_on_the_results": {"notes": ["Every transition is moved up by 0.79 eV, which without the coupling would make the least direct gap 4.84 eV, as in HSE06. The coupling narrows r²SCAN's least direct gap by 0.56 eV, to 3.49 eV, which the shift makes 4.29 eV. It narrows r²SCAN's band gap by 0.55 eV, and the same change turns the 4.70 eV in HSE06 into 4.15 eV.", "The polarisations' onsets lie close together: their spread, from where one reaches 1 per μm to where all do, is 0.04 eV.", "Up to 11 eV, the mean ε₂, smoothed, has peaks of 5.0 at 5.9 eV, 5.1 at 7.3 eV and 5.4 at 8.6 eV.", "Without the coupling, by the same functional and shift, absorption would reach 1 per μm at 4.84 eV, which is 0.14 eV above its band gap of 4.70 eV; the spread between polarisations would be 0.18 eV; the index at 589 nm would be 2.10; the Abbe number would be 30.8; a film's efficiency would be 0.0%.", "The remaining notes are on the crystal's structure and ground state.", "Without spin–orbit coupling, a wide gap in r²SCAN of an oxide of Bi is typically within about 10% of the measured edge of absorption."]}, "run_times": {"this_property": ["r²SCAN single point (31 atoms, 24 k-points): 13 s on 16 vCPUs (AMD EPYC).", "HSE06 single point with band energies (31 atoms, 18 k-points, bands at 7 k-points): 58 s on 16 vCPUs (AMD EPYC).", "r²SCAN+SOC single point with band energies (31 atoms, 24 k-points, with a search for the band edges over many further k-points): 35 s on 16 vCPUs (AMD EPYC).", "r²SCAN+SOC single point with independent-particle optics (31 atoms, 36 k-points, 288-point k-mesh for the optics, 184 empty bands): 60 min on 32 vCPUs (AMD EPYC).", "r²SCAN single point with independent-particle optics, 2 runs (31 atoms, 92 empty bands): 3.4 min (36 k-points, 288-point k-mesh for the optics) and 7.5 min (48 k-points) on 16 vCPUs (AMD EPYC).", "Together these used 35 vCPU-hours."]}}